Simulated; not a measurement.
{"formula": "Na2BaCuF8", "space_group": "P-1", "property": "band gap", "method": {"name": "HSE06, without phonons or spin–orbit coupling", "program": "dft", "known_error": "In our tests on 44 magnetic insulators of 3d metals, HSE06 missed the measured gap, mostly an edge of absorption, by 0.7 eV on average, and was usually too wide."}, "notes": ["Whether the gap is direct is judged in the zone of the magnetic cell, which is twice as large as the crystal's primitive cell and folds its bands.", "Excitations within a partly filled d shell can absorb light far below this gap.", "The remaining notes are on the crystal's structure and ground state.", "r²SCAN can choose the wrong magnetic order, or give one to a crystal that really has none."], "caution": "The crystal's structure or ground state is in some doubt; see the notes after the results.", "values": {"band_gap_eV": 3.57, "gap_type": "direct", "least_direct_gap_eV": 3.57}, "structure": {"cell": {"a": 4.562, "b": 5.36, "c": 6.716, "alpha": 88.35, "beta": 72.64, "gamma": 83}, "sites": [["Na", "2i", 0.324, 0.5326, 0.3289], ["Ba", "1a", 0, 0, 0], ["Cu", "1f", 0.5, 0, 0.5], ["F", "2i", 0.1731, 0.2535, 0.6151], ["F", "2i", 0.2838, 0.492, 0.0041], ["F", "2i", 0.2617, 0.7471, 0.6303], ["F", "2i", 0.3964, 0.9765, 0.245]], "relaxed_in": "r²SCAN", "starting_structure": "a calculated one from the Alexandria database"}, "ground_state": {"method": "r²SCAN", "program": "dft", "energy_above_hull_meV_per_atom": 17, "band_gap_eV": 1.29, "magnetic_order": "antiferromagnetic"}, "notes_on_the_results": {"notes": ["The remaining notes are on the crystal's structure and ground state.", "A non-collinear magnetic order, of which none was calculated, is likely to be lower."]}, "run_times": {"this_property": ["HSE06 single point with band energies (24 atoms, 36 k-points, bands at 9 k-points, spin-polarised): 2.0 min on 16 vCPUs (Intel Xeon)."]}}